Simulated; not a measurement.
{"formula": "W3P", "space_group": "I-42m", "property": "orbital make-up of the electronic states", "method": {"name": "r²SCAN, with Löwdin's projections of the states", "program": "our DFT code", "known_error": "In our tests on 61 crystals, our DFT code and VASP agreed within 0.05 eV on a centre and 1 point on a share nine times in ten, but another choice of orbitals often changes a share by 10 to 60% of itself, and typically moves a centre by 0.1 eV, or by 0.3 for an early metal's d and 0.7 for a metal's p."}, "notes": ["Our DFT code projects the states on free atoms' orbitals, made orthogonal by Löwdin's method, and our own script averages over energy, so counts and shares are approximate.", "A shell's centre is the mean energy of the middle 80% of its filled states, over all its element's atoms, and its marks are the means around their 10% and 90% points. Its count includes its share of the bonds, so a formally empty shell has one too.", "Energies are from the Fermi level, and states are counted down to −17 eV. A shell may have gaps between its marks, so its centre is a mean and needn't be a level. Weight in a distant band can pull a mark far out, and the centre too.", "Densities of states are of both spins, and are converged to about 5%, except beside narrow peaks and in dips. Those at the Fermi level are averaged over about 0.1 eV, so beside a steep edge they take in its tail.", "The rest of the states lies in shells that aren't named, such as most elements' outer s, or in no orbital, as between the atoms. Most metals' empty p shells aren't projected on, so their neighbours' counts and shares take in part of that weight.", "These states are calculated without spin–orbit coupling, which would split W 5d."], "structure": {"cell": {"a": 9.824, "c": 4.822}, "sites": [["W", "8f", 0.3542, 0, 0], ["W", "8i", 0.0938, 0.0938, 0.2336], ["W", "8i", 0.1997, 0.1997, 0.7285], ["P", "8g", 0.2921, 0, 0.5]], "relaxed_in": "r²SCAN", "starting_structure": "a calculated one from the Materials Project"}, "values": {"filled_shells": {"W 5d": {"electrons_per_atom": 5.1, "centre_eV": -3.41, "lower_mark_eV": -7.0, "upper_mark_eV": -0.9}, "P 3p": {"electrons_per_atom": 3.4, "centre_eV": -6.41, "lower_mark_eV": -8.4, "upper_mark_eV": -3.3}}, "states_at_the_fermi_level_per_eV_per_atom": 0.57, "mean_states_per_eV_per_atom_in_ranges_from_the_fermi_level": {"−1.5 to 0 eV": 0.54, "−0.3 to 0 eV": 0.54, "0 to 0.3 eV": 0.61, "0 to 1.5 eV": 0.68}, "shares_at_the_fermi_level_percent": {"W 5d": 89, "P 3p": 3, "the rest": 8}, "states_at_the_fermi_level_per_eV_per_atom_of_its_element": {"W 5d": 0.68, "P 3p": 0.074}}, "ground_state": {"method": "r²SCAN", "program": "our DFT code", "energy_above_hull_meV_per_atom": 104, "magnetic_order": "none"}, "notes_on_the_results": {"notes": ["Within 1.5 eV of the Fermi level the density of states, per eV and atom and averaged over about 0.1 eV, is highest (0.89) at +1.40 eV. Within 1.5 eV of the Fermi level it is lowest (0.31) at −0.70 eV.", "The remaining notes are on the crystal's structure and ground state.", "The crystal's relaxation began in space group I-4 with 16 atoms in the primitive cell, and ended within 0.03 Å of the higher symmetry of space group I-42m."]}, "run_times": {"this_property": ["Our DFT code, r²SCAN single point with density of states (16 atoms, 8×8×8 k-mesh, 15×15×15 k-mesh for the density of states): 2.2 min on 16 vCPUs (AMD EPYC)."]}}